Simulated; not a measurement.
{"fragment": "Ir(acac)", "formula": "IrC5H7O2", "abbreviations": {"acac": "acetylacetonate, C5H7O2"}, "face": "Ir(100)", "about": "Part of a network of reactions for the thermal atomic layer deposition of Ir on itself. The slab was cut from the crystal at rev-vdW-DF2's lattice (a = 3.859 Å), and is 7.7 Å thick, with its lowest 60% of atoms held. In rev-vdW-DF2 its surface energy is 22% above that of the lowest face that was tried, (111). In rev-vdW-DF2's tests of this slab with Cl, CO and an adatom, a finer k-mesh than the energies' moved an energy of adsorption by up to 0.009 eV (0.5%), a wider cell (where the site was the same) by 0.02 eV (0.9%), and more held layers by 0.06 eV (3.3%), where the percentages are of those energies' mean size. This face is as it was cut. A real clean Ir(100) takes on a denser, nearly hexagonal top layer, which many adsorbates undo, and which wasn't calculated.", "method": "Plane-wave PAW DFT. rev-vdW-DF2 made the structures and vibrations, from starts that learned potentials proposed, and r²SCAN+rVV10, optB88-vdW and RPBE are single points on those structures. optB88-vdW is close kin to rev-vdW-DF2, so their agreement shows little, and RPBE has no dispersion, so it binds large fragments too weakly. A star marks what is adsorbed. Each fragment is alone in its cell on a clean face, where a film that grows is crowded and rough. Energies are electronic, with no zero-point energy unless they say so. The slab is Ir80, with its lowest 48 atoms held, in a cell of 1.19 nm² by 27.5 Å, with a dipole correction. Its k-mesh is 2×2 shifted for structures and 3×3 shifted for energies, which are extrapolated from a Gaussian smearing of 0.2 eV. Each energy had a search for lower electronic states. rev-vdW-DF2's also tested for a magnet, and the other methods have spin only where it found one. Free molecules and solids were relaxed in rev-vdW-DF2 too, in cells and meshes of their own, and each method has one cutoff for them and the slab. Atoms count as bonded within 1.22 times the sum of their covalent radii plus 0.1 Å, and hollows of different stacking aren't told apart. Wavenumbers are with the slab held still, so by the reduced mass the stretch of a bond to one of its atoms is too low, by up to about half where that atom is much the lighter.", "search": "The learned potential PET-MAD relaxed 112 starts, which were made by docking it at random sites. It then tried 96 changes to the lowest. Another learned potential relaxed 144 more starts. DFT relaxed 5 of the proposed structures.", "known_errors": ["Against 9 binding energies of H, O and small molecules on Ru, Rh and Ir, derived from measurements, the mean absolute error was 0.33 eV (29% of the mean size) in rev-vdW-DF2, 0.49 (43%) in r²SCAN+rVV10, 0.33 (29%) in optB88-vdW and 0.29 (25%) in RPBE. In rev-vdW-DF2, all of them were too strong. RPBE's error is mostly that of NH₃ and two alkanes, which it binds too weakly or not at all. In rev-vdW-DF2, 7 differences between them of over 0.2 eV (0.61 on average) were 25% off, and 100% had the right sign. So rev-vdW-DF2 missed our pass mark (0.2 eV and 25%, with differences under 50% off and 85% right in sign). Trends between faces are barely tested. No measured case had a halogen, a precursor or a large ligand, or was on Mo or a compound.", "In all 26 whole reactions that were checked against tabulated enthalpies (of metal halides, carbonyls and RuO₄), all four methods put the way from the gaseous precursor to the film too far uphill, by a mean 1.6 to 1.9 eV a molecule (47% to 57% of the mean size). Their spread doesn't show this error, and how it's shared among the steps is unknown.", "A random 75 early fragments were searched again, about three times as hard and from another seed. In rev-vdW-DF2 that found a state over 0.1 eV lower (3% of a mean formation energy) in 6 of them, by at most 0.8 eV. The larger ones among them had had about 50 to 65 starts on PET-MAD, where later ones have 112."], "first_starts_that_became_something_else_on_PET-MAD": {"Ir* + acac*": 5, "Ir(CH3C(O)CC(CH3)O)* + H*": 1}, "formation_energy_eV": {"reaction": "Ir(solid) + 5 CH4(g) + 2 H2O(g) → Ir(acac)* + 8.5 H2(g)", "rev-vdW-DF2": 4.33, "r²SCAN+rVV10": 4.65, "optB88-vdW": 4.18, "RPBE": 6.78, "range": "2.60 eV, 52% of their mean size (0.47 eV without RPBE)", "signs": "agree"}, "in_rev-vdW-DF2": {"bonded": "Ir to 4 Ir; C to 1 Ir (×3); O to 1 Ir", "bonds_to_the_slab_Å": {"Ir1–Ir(s)": [2.49, 2.55, 2.55, 2.55], "C6–Ir(s)": [2.19], "C8–Ir(s)": [2.28], "C10–Ir(s)": [2.24], "O15–Ir(s)": [2.01]}, "own_bonds_Å": {"C2–C6": 1.51, "Ir1–O7": 1.93, "C6–O7": 1.4, "C6–C8": 1.49, "C8–C10": 1.45, "C10–C11": 1.51, "C10–O15": 1.35}, "bader_charge_e": -0.43, "bader_charges_e": {"Ir1": 0.29, "C2": 0.03, "C6": 0.43, "O7": -0.92, "C8": -0.1, "C10": 0.54, "C11": 0.03, "O15": -0.98}, "work_function_eV": {"clean": 5.81, "with_it": 5.11}, "d_band_centre_of_the_bonded_atoms_when_clean_eV": -2.02, "largest_move_of_a_slab_atom_Å": 0.29, "wavenumbers_cm-1": "75 98 101 109 148 164 170 195 198 231 253 288 324 351 403 446 481 567 597 647 765 843 872 917 978 980 989 1055 1133 1189 1234 1336 1339 1352 1382 1402 1413 1414 2896 2899 2952 2954 3025 3033 3053", "poses_and_their_eV_above_it_on_the_structures_mesh": [["Ir to 4 Ir; C to 1 Ir (×3); O to 1 Ir", 0.0], ["Ir to 4 Ir; C to 1 Ir (×2); O to 1 Ir", 0.16], ["Ir to 4 Ir; C to 1 Ir (×3); O to 2 Ir", 0.18], ["Ir to 4 Ir; C to 1 Ir (×2); O to 2 Ir", 0.28], ["Ir to 4 Ir", 0.32]], "structure_Å": "Ir1 0.00 0.00 1.66; C2 1.41 3.25 2.92; H3 1.89 4.08 2.37; H4 0.32 3.38 2.91; H5 1.76 3.30 3.96; C6 1.75 1.89 2.35; O7 1.00 0.92 3.03; C8 3.17 1.46 2.19; H9 3.35 0.46 2.59; C10 4.32 2.34 2.16; C11 5.54 1.94 2.96; H12 6.45 2.38 2.52; H13 5.66 0.85 3.01; H14 5.43 2.34 3.98; O15 4.18 3.67 2.02; Ir(s) -1.45 -1.37 0.08; Ir(s) -1.40 1.40 0.05; Ir(s) 1.33 -1.36 0.06; Ir(s) 1.39 1.58 0.22; Ir(s) 4.14 1.39 0.13; Ir(s) 4.09 4.18 0.08"}, "run_times": ["a search for a fragment's poses with the learned potential PET-MAD (95 atoms): 1,424 s on 16 vCPUs (Intel Xeon).", "relaxations with a learned potential, and not DFT (95 atoms): 14 s on one shared H100.", "rev-vdW-DF2 relaxation of a slab, 6 runs (80 to 95 atoms): 58 to 533 s each on 16 vCPUs (AMD EPYC, Intel Xeon).", "rev-vdW-DF2 single point on a slab, with a search for lower electronic states, 3 runs (80 to 95 atoms): 70 to 808 s each on 16 vCPUs (AMD EPYC, Intel Xeon).", "r²SCAN+rVV10 single point on a slab, with a search for lower electronic states, 2 runs (80 to 95 atoms): 261 to 527 s each on 16 vCPUs (AMD EPYC).", "optB88-vdW single point on a slab, with a search for lower electronic states, 2 runs (80 to 95 atoms): 65 to 112 s each on 16 vCPUs (AMD EPYC).", "RPBE single point on a slab, with a search for lower electronic states, 2 runs (80 to 95 atoms): 49 to 140 s each on 16 vCPUs (AMD EPYC, Intel Xeon).", "rev-vdW-DF2 force constants of an adsorbate by finite differences in the DFT code, 3 runs (95 atoms): 923 to 933 s each on 16 vCPUs (AMD EPYC)."]}